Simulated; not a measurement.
{"formula": "C15H7FO2", "space_group": "P-1", "property": "electric field gradients and quadrupole couplings", "method": {"name": "r²SCAN+rVV10", "program": "dft", "known_error": "In our tests on 74 crystals, 83 quadrupole couplings of various elements lay typically 10% from the measured ones, and within 25% four times in five, though small ones can be far off."}, "notes": ["The gradients are for atoms at rest. Vzz is the tensor's principal value of largest size. A coupling is the size of eQVzz/h, for the isotope's tabulated quadrupole moment Q (Stone, IAEA, INDC(NDS)-0833, 2021). A site's number counts its element's sites in the structure's order.", "Our tests had no ²H. Where water or a CH₃, NH₃ or NH₄ group turns, a measured coupling is an average, and can be far smaller.", "The remaining notes are on the crystal's structure and ground state.", "In a crystal of molecules, the gap in r²SCAN+rVV10 was typically 35 to 45% narrower than by G₀W₀ in our tests."], "caution": "Some of these results are doubtful; see the notes after them.", "values": {"sites": {"C1": {"Vzz_1e21_V_per_m2": 2.34, "asymmetry": 0.3}, "C2": {"Vzz_1e21_V_per_m2": 2.73, "asymmetry": 0.27}, "C3": {"Vzz_1e21_V_per_m2": 4.15, "asymmetry": 0.77}, "C4": {"Vzz_1e21_V_per_m2": 2.37, "asymmetry": 0.43}, "C5": {"Vzz_1e21_V_per_m2": -3.23, "asymmetry": 0.55}, "C6": {"Vzz_1e21_V_per_m2": 2.7, "asymmetry": 0.15}, "C7": {"Vzz_1e21_V_per_m2": 2.1, "asymmetry": 0.24}, "C8": {"Vzz_1e21_V_per_m2": 2.61, "asymmetry": 0.58}, "C9": {"Vzz_1e21_V_per_m2": 3.52, "asymmetry": 0.08}, "C10": {"Vzz_1e21_V_per_m2": 1.94, "asymmetry": 0.83}, "C11": {"Vzz_1e21_V_per_m2": 3.74, "asymmetry": 0.29}, "C12": {"Vzz_1e21_V_per_m2": -3.86, "asymmetry": 0.25}, "C13": {"Vzz_1e21_V_per_m2": 2.96, "asymmetry": 0.09}, "C14": {"Vzz_1e21_V_per_m2": 3.05, "asymmetry": 0.15}, "C15": {"Vzz_1e21_V_per_m2": 2.02, "asymmetry": 0.99}, "H1": {"Vzz_1e21_V_per_m2": 2.86, "asymmetry": 0.06, "isotope": "2H", "quadrupole_coupling_size_MHz": 0.198, "highest_NQR_line_MHz": 0.151}, "H2": {"Vzz_1e21_V_per_m2": 2.83, "asymmetry": 0.07, "isotope": "2H", "quadrupole_coupling_size_MHz": 0.196, "highest_NQR_line_MHz": 0.15}, "H3": {"Vzz_1e21_V_per_m2": 2.88, "asymmetry": 0.06, "isotope": "2H", "quadrupole_coupling_size_MHz": 0.199, "highest_NQR_line_MHz": 0.152}, "H4": {"Vzz_1e21_V_per_m2": 2.85, "asymmetry": 0.05, "isotope": "2H", "quadrupole_coupling_size_MHz": 0.197, "highest_NQR_line_MHz": 0.15}, "H5": {"Vzz_1e21_V_per_m2": 2.8, "asymmetry": 0.06, "isotope": "2H", "quadrupole_coupling_size_MHz": 0.193, "highest_NQR_line_MHz": 0.148}, "H6": {"Vzz_1e21_V_per_m2": 2.86, "asymmetry": 0.06, "isotope": "2H", "quadrupole_coupling_size_MHz": 0.197, "highest_NQR_line_MHz": 0.151}, "H7": {"Vzz_1e21_V_per_m2": 2.83, "asymmetry": 0.08, "isotope": "2H", "quadrupole_coupling_size_MHz": 0.196, "highest_NQR_line_MHz": 0.151}, "O1": {"Vzz_1e21_V_per_m2": 15.5, "asymmetry": 0.21, "Vzz_axis": "at 29° to its shortest bond (to C)", "isotope": "17O", "quadrupole_coupling_size_MHz": 9.61, "highest_NQR_line_MHz": 2.86}, "O2": {"Vzz_1e21_V_per_m2": -14.3, "asymmetry": 0.1, "Vzz_axis": "at 88° to its shortest bond (to C)", "isotope": "17O", "quadrupole_coupling_size_MHz": 8.82, "highest_NQR_line_MHz": 2.64}, "F": {"Vzz_1e21_V_per_m2": 27.8, "asymmetry": 0.16}}}, "structure": {"cell": {"a": 6.992, "b": 9.074, "c": 9.312, "alpha": 67.53, "beta": 88.64, "gamma": 67}, "sites": [["C", "2i", 0.1376, 0.131, 0.2721], ["C", "2i", 0.1534, 0.2385, 0.1209], ["C", "2i", 0.1697, 0.9586, 0.3114], ["C", "2i", 0.2001, 0.1687, 0.009], ["C", "2i", 0.2175, 0.8866, 0.2], ["C", "2i", 0.2252, 0.3904, 0.7398], ["C", "2i", 0.2301, 0.9949, 0.0532], ["C", "2i", 0.2329, 0.2304, 0.8435], ["C", "2i", 0.2644, 0.4117, 0.5869], ["C", "2i", 0.2812, 0.0907, 0.7943], ["C", "2i", 0.2819, 0.9383, 0.9282], ["C", "2i", 0.3048, 0.6548, 0.1132], ["C", "2i", 0.3101, 0.2758, 0.5383], ["C", "2i", 0.319, 0.1135, 0.6422], ["C", "2i", 0.3205, 0.7699, 0.9586], ["H", "2i", 0.1009, 0.1809, 0.3626], ["H", "2i", 0.1353, 0.3701, 0.0973], ["H", "2i", 0.1907, 0.4972, 0.7764], ["H", "2i", 0.2587, 0.536, 0.5039], ["H", "2i", 0.3388, 0.2988, 0.4183], ["H", "2i", 0.3555, 0.0067, 0.6052], ["H", "2i", 0.3678, 0.7097, 0.8758], ["O", "2i", 0.2509, 0.7195, 0.2304], ["O", "2i", 0.3342, 0.5031, 0.1523], ["F", "2i", 0.1592, 0.8583, 0.4585]], "relaxed_in": "r²SCAN+rVV10", "starting_structure": "a measured one from the Crystallography Open Database"}, "ground_state": {"method": "r²SCAN+rVV10", "program": "dft", "energy_above_hull_meV_per_atom": 262, "magnetic_order": "none"}, "notes_on_the_results": {"notes": ["By Löwdin's projections, O1's p orbital along the axis of Vzz holds 1.27 electrons, and the two across it 1.69 each on average; O2's p orbital along the axis of Vzz holds 1.80 electrons, and the two across it 1.48 each on average. These counts move charge from anions to cations, so they compare only between sites with like neighbours, and to about 0.03 electron. In our tests such counts followed large changes of a gradient, but not always those of about 10%.", "Where the asymmetry is near 1, Vzz's sign and axis say little.", "The remaining notes are on the crystal's structure and ground state.", "Its volume ends 6% smaller than in the measured structure from which it began. The calculation leaves out thermal and zero-point expansion."]}, "run_times": {"this_property": ["r²SCAN+rVV10 single point with electric field gradients (50 atoms, 80 k-points): 29 s on 16 vCPUs (Intel Xeon).", "r²SCAN+rVV10 single point (50 atoms, 80 k-points): 31 s on 16 vCPUs (AMD EPYC).", "Together these used 16 vCPU-minutes."]}}